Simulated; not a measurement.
{"film": "amorphous In–Ga–Zn oxide (In:Ga:Zn = 1:2:1)", "defect": "an oxygen vacancy", "method": "Plane-wave PAW DFT in VASP 6.6.1, with the potentials In_d, Ga_d_GW, Zn, O and H, at 450 eV, in a periodic amorphous cell of about 72 metal atoms, made self-consistent at the one k-point (¼, ¼, ¼). Each run begins with a rough one in PBEsol, which in a charged cell gives a BRMIX warning, as it starts from neutral atoms. Every run is a single point at a structure that r²SCAN relaxed in our DFT code, in a cell that a learned potential had quenched. A defect's structure is a minimum from a search about one site. It needn't be the lowest there, nor its charge the stable one. The cell has one defect for about 100 O, and a uniform background cancels any charge. Its O are matched to the perfect film's by the least movement, which also names any vacant site, and a distance from the defect is from the nearest of that site and its H. r²SCAN and LAK are meta-GGAs, and HSE06 is a screened hybrid. A shift is a core electron's binding energy, as XPS sees it, less its element's mean in the perfect cell. An initial-state shift has no hole, and is that of the depth of r²SCAN's 1s level, for the metals too. A shift with the hole comes from the cost in total energy of taking an electron from one atom's O 1s, In 3d, Ga 2p or Zn 2p shell and out of the cell, while the valence electrons relax, without spin, and the atoms and the other core electrons are held. That cost less the 1s level's depth is set against its mean over eight O, or two atoms of that metal, drawn at random from the perfect cell, and the difference is added to the initial-state shift. A defect's cell is aligned with the perfect one on the levels of the half of the atoms that lie furthest from the defect. The atoms described are any hydroxyl's O, the nearest metal to any H on metal and, where electrons are trapped, the nearby metal or pair of metals whose spheres gain most s electrons in r²SCAN. Beside an H, those must also match the metals that hold the electrons in our DFT code. If that leaves no O or no metal, the most changed one is added, which is that within 4 Å whose 1s level the defect moves most, up or down. In, Ga and Zn count as bonded to O within 2.65, 2.35 and 2.5 Å, and to H within 2.45, 2.2 and 2.25, and H to O within 1.3.", "film's_making": "The film is modelled by 8 cubic, periodic and stoichiometric cells of 171 atoms, with no surface and no hydrogen of their own. A learned potential cooled each from a melt, at 10 K/ps from 1,900 to 700 K, at no pressure. r²SCAN relaxed the cells to zero pressure, though a cube keeps a shear stress of about 1 GPa, and aged them: it put a vacancy (neutral, and +2) or a proton at each O, or a hydride beside each metal atom, relaxed, undid that and relaxed again, and kept any form that was over 0.04 eV lower with no O–O or metal–metal bond. A wider search can still find lower ones. A sputtered or ALD film isn't made so, and its structure may differ.", "known_errors": "An initial-state shift can have the wrong sign beside a defect: in our first 450 or so defects, r²SCAN's hole added 0.4 to 1.0 eV at a hydroxyl, and took 0.3 to 1.0 eV from a metal with trapped electrons, 0.2 ± 0.1 from a hydride's metal and 0.1 ± 0.2 from an O beside a vacancy. Beside a charged defect that was alone, with no free carriers, the shifts would be roughly 0.2 eV higher for each positive charge and lower for each negative one, which can be 100% of them, and that isn't added. The few drawn atoms leave the zero of the shifts with a hole unsure by about 0.04 eV, or 8% of a shift of 0.5 eV. In five defects' cells, a cutoff of 600 eV or four k-points moved r²SCAN's shifts by at most 0.01 eV, or 2% of their mean size. Between gases, such shifts were within about 5% of those of PySCF with all electrons, though each metal had only two or three gases. No larger cell was tried, and no second code has repeated a film.", "lab_check": "Against hydroxyls' measured O 1s shifts in eight crystalline hydroxides and oxyhydroxides, r²SCAN's were 14% (0.16 eV) off on average, mostly too small, which passes our bar of 25%. LAK's and HSE06's were 12% off. In amorphous InGaZnO₄, ZnGa₂O₄ and ZnAl₂O₄, seven separations of O 1s from a metal's line, less the same in that metal's own oxide, were 92% (0.23 eV) off in r²SCAN, which misses that bar, though the sources themselves scatter by 0.1 to 0.3 eV. The shifts of metal–metal bonds in GaSe and InSe had the right sign and were 33% too small, but are too few for a test. No shift at a vacancy or a hydride was checked.", "series": "XPS shifts: oxygen vacancies in amorphous In–Ga–Zn oxide (In:Ga:Zn = 1:2:1)", "cell": {"name": "cell 6, site 110", "atoms_with_no_defect": "In18 Ga36 Zn18 O99", "side_Å": 13.02, "film's_density_g/cm³": 5.66}, "charge": "0", "metals_about_the_vacant_site_in_the_perfect_film": "InGaZn", "atoms_within_4_Å_of_the_defect_or_described_below,_by_their_numbers_in_this_cell,_xyz_in_Å": "the vacant site: 0.00 0.00 0.00; In 5: 0.65 0.60 -0.89; Ga 41: -0.65 -1.57 -0.11; O 81: 0.42 2.67 -0.30; O 116: -0.92 -2.08 1.65; O 146: -2.48 0.94 -0.97; O 111: 0.56 -2.80 -0.94; O 79: -0.31 1.25 -2.79; O 131: 2.60 0.60 -1.57; O 82: -1.44 1.62 2.22; O 153: -2.32 -1.91 -0.88; Zn 61: -1.45 2.47 -1.50; In 11: -3.05 1.15 0.98; O 93: 3.04 -1.44 0.68; Zn 67: -0.25 3.12 1.54; In 1: -1.49 -0.59 3.14; Ga 42: -2.95 -0.53 -1.96; Ga 30: 2.44 -2.66 -0.56; O 94: 0.54 -0.01 3.65", "about_this_form": ["The film doesn't go back once this defect is undone, so its changes include a lasting rearrangement."], "atoms": [{"line": "O 1s of atom 93", "is": "the most changed O within 4 Å", "neighbours_(and_how_many_O_each_metal_has)": "Ga at 1.85 Å (4 O), Ga at 1.86 Å (4 O), Zn at 2.03 Å (4 O)", "from_the_defect_Å": 3.43, "in_the_perfect_film": "Ga at 1.90 Å (4 O), Ga at 1.94 Å (4 O), Zn at 2.11 Å (4 O), In at 2.39 Å (5 O)", "moved_from_there_Å": 0.27, "initial-state_shift_in_r²SCAN_eV": 0.11, "of_which_the_change_from_the_perfect_film_eV": -0.69, "shift_with_the_hole_eV": {"r²SCAN": 0.2, "LAK": 0.2, "HSE06": 0.19}}, {"line": "In 3d of atom 5", "is": "a metal with a share of the trapped electrons", "neighbours": "O at 2.07, 2.16 and 2.23 Å; nearest metal Ga at 2.64 Å", "from_the_defect_Å": 1.25, "in_the_perfect_film": "O at 2.06, 2.07, 2.13, 2.22 and 2.39 Å; nearest metal Zn at 2.96 Å", "moved_from_there_Å": 1.83, "s_electrons_gained_in_r²SCAN": 0.18, "initial-state_shift_in_r²SCAN_eV": 0.61, "of_which_the_change_from_the_perfect_film_eV": 0.03, "shift_with_the_hole_eV": {"r²SCAN": 0.23, "LAK": 0.23, "HSE06": 0.2}}, {"line": "Ga 2p of atom 41", "is": "a metal with a share of the trapped electrons", "neighbours": "O at 1.86, 1.87 and 1.92 Å; nearest metal In at 2.64 Å", "from_the_defect_Å": 1.7, "in_the_perfect_film": "O at 1.81, 1.83, 1.83 and 1.89 Å; nearest metal Ga at 3.04 Å", "moved_from_there_Å": 0.14, "s_electrons_gained_in_r²SCAN": 0.07, "initial-state_shift_in_r²SCAN_eV": 0.57, "of_which_the_change_from_the_perfect_film_eV": 0.36, "shift_with_the_hole_eV": {"r²SCAN": 0.11, "LAK": 0.08, "HSE06": 0.11}}], "other_atoms_within_4_Å": {"columns": "the atom (and its neighbours), its distance from the defect in Å, its initial-state shift in r²SCAN, and the change in that from the perfect film, in eV", "rows": ["O 81 (In2Zn2) 2.72 0.55 0.19", "O 116 (InGa2) 2.81 0.33 0.02", "O 146 (InGaZn) 2.82 0.34 0.32", "O 111 (Ga3) 3.01 0.77 -0.31", "O 79 (InGaZn2, was GaZn2) 3.08 -0.10 0.27", "O 131 (InGaZn) 3.09 -0.05 0.28", "O 82 (In2Zn2) 3.10 0.12 0.39", "O 153 (Ga3) 3.13 0.10 -0.10", "Zn 61 (5 O, was 4 O) 3.23 0.13 0.06", "In 11 (4 O, was 5 O) 3.40 0.17 0.32", "Zn 67 (4 O, was 5 O) 3.49 0.17 0.21", "In 1 (6 O) 3.53 0.16 -0.01", "Ga 42 (4 O) 3.58 0.04 0.09", "Ga 30 (4 O) 3.66 0.24 -0.38", "O 94 (InGa2) 3.69 0.14 -0.14"]}, "initial-state_shifts_in_r²SCAN_of_the_cell's_98_O": {"mean_change_from_the_perfect_film_of_the_10_within_4_Å_eV": 0.02, "greatest_eV": {"here": 0.92, "at_the_same_sites_in_the_perfect_film": 1.08}, "number_over_+0.8_eV": {"here": 2, "at_the_same_sites_in_the_perfect_film": 3}}, "mean_seconds_for_one_hole_on_16_vCPUs,_with_the_last_two_starting_from_r²SCAN's_orbitals": {"the start in PBEsol": 343, "r²SCAN": 533, "LAK": 541, "HSE06": 3247}, "run_times": ["r²SCAN ground state, with core levels and field gradients, in VASP, 2 runs (170 to 171 atoms): 832 to 1,251 s each on 16 vCPUs (AMD EPYC).", "single points with a core hole in r²SCAN, then LAK, then HSE06, in VASP, 3 runs (170 atoms): 4,011 to 5,054 s each on 16 vCPUs (AMD EPYC, Intel Xeon).", "LAK ground state, with core levels and field gradients, in VASP (170 atoms): 967 s on 16 vCPUs (AMD EPYC).", "HSE06 ground state, with core levels and field gradients, in VASP (170 atoms): 4,197 s on 16 vCPUs (AMD EPYC)."]}